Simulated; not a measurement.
{"formula": "CdZn3Al8S16", "space_group": "R3m", "property": "refractive index and optical absorption", "method": {"name": "r²SCAN by independent particles, moved to HSE06's gap, without excitons, local fields, phonons or spin–orbit coupling", "program": "dft", "known_error": "In our tests on 54 crystals with direct gaps over 1.2 eV, it missed the refractive index measured below the gap by 3% on average, while Abbe numbers were about a quarter too high, and absorption near the edge was often only half the measured."}, "notes": ["The onsets share the error of HSE06's gap. In our tests on 150 semiconductors to which it gave 1 to 4 eV, HSE06 missed the measured gap by 0.3 eV on average, and was up to about 1 eV too narrow in ionic ones.", "The remaining notes are on the crystal's structure and ground state.", "The gap in r²SCAN is typically 20 to 30% too narrow, by our tests."], "structure": {"cell": {"a": 7.134, "c": 34.959}, "sites": [["Cd", "3a", 0, 0, -0.0008], ["Zn", "3a", 0, 0, 0.1246], ["Zn", "3a", 0, 0, 0.4998], ["Zn", "3a", 0, 0, 0.6251], ["Al", "3a", 0, 0, 0.3125], ["Al", "3a", 0, 0, 0.8125], ["Al", "9b", 0.1662, 0.8338, 0.3966], ["Al", "9b", 0.1673, 0.8327, 0.8948], ["S", "3a", 0, 0, 0.1917], ["S", "3a", 0, 0, 0.4338], ["S", "3a", 0, 0, 0.6925], ["S", "3a", 0, 0, 0.929], ["S", "9b", 0.1538, 0.8462, 0.269], ["S", "9b", 0.154, 0.846, 0.7693], ["S", "9b", 0.1787, 0.8213, 0.5217], ["S", "9b", 0.1854, 0.8146, 0.0237]], "relaxed_in": "r²SCAN", "starting_structure": "a calculated one from the Materials Project"}, "values": {"refractive_index_at_long_wavelengths": 2.39, "electronic_permittivity": 5.73, "refractive_index_at_589_nm": 2.48, "birefringence_at_long_wavelengths": 0.0, "birefringence_at_589_nm": 0.0, "abbe_number": 22, "onset_of_direct_absorption_at_1_per_μm_eV": 3.61, "onset_above_band_gap_eV": 0.17, "onset_of_direct_absorption_at_10_per_μm_eV": 4.89, "direct_absorption_at_589_nm_per_μm": 0, "efficiency_of_an_ideal_solar_cell_0.5_μm_thick_by_direct_absorption_percent": 0.9}, "ground_state": {"method": "r²SCAN", "program": "dft", "energy_above_hull_meV_per_atom": 10, "magnetic_order": "none"}, "notes_on_the_results": {"notes": ["Every transition is moved up by 0.53 eV, which makes the least direct gap 3.45 eV, as in HSE06. That is also its band gap, to within 0.02 eV. The calculated cell is nearly 2 copies of a smaller one, whose bands it folds together, so the least direct gap here may be an indirect gap of that smaller cell.", "The transition across r²SCAN's least direct gap, at Γ in this cell's folded zone, is weak: its Kane energy 2|p|²/m is 0.20 eV, as a mean over polarisations (0.25 across c and 0.11 along c). Several states lie at each end, and the Kane energy is summed over those at one end. The first transition at that point whose mean Kane energy is 1 eV or more lies 0.15 eV higher.", "The polarisations' onsets lie close together: their spread, from where one reaches 1 per μm to where all do, is 0.03 eV.", "Up to 10 eV, the mean ε₂, smoothed by 0.1 eV, has peaks of 14 at 7.3 eV and 10 at 8.4 eV."]}, "run_times": {"this_property": ["HSE06 single point with band energies (28 atoms, 25 k-points, bands at 5 k-points): 1.7 min on 16 vCPUs (Intel Xeon).", "r²SCAN single point with independent-particle optics (28 atoms, 32 k-points, 189 bands, k·p interpolation between the k-points): 2.0 min on 4 vCPUs (Intel Xeon).", "r²SCAN single point with independent-particle optics (28 atoms, 32 k-points, 1 k-point for the optics, 49 empty bands): 52 s on 4 vCPUs (Intel Xeon).", "Together these used 39 vCPU-minutes."]}}